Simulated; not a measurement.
{"formula": "La2Ge2Se", "space_group": "R-3m", "property": "Bader charges", "method": {"name": "r²SCAN+rVV10, with Bader's analysis of the density", "program": "our DFT code", "known_error": "In our tests on over 100 crystals, our DFT code's and VASP's mean charges of an element differed by 0.01 e in the median, and by about 0.3 e at most, in perchlorates, where our DFT code's match a calculation with all the electrons."}, "notes": ["A Bader charge is not an oxidation state: in a salt it's usually smaller, and in an alloy it also counts how the atoms share the space.", "Our own script averages the atoms' charges, and gives any maximum of the density on a bond between two like atoms of a non-metal or metalloid to those atoms.", "Electrons between the atoms, as in an electride, count as an atom's unless the density has a maximum there."], "values": {"mean_charges_e": {"La": 1.53, "Ge": -0.83, "Se": -1.4}, "mean_basin_volumes_Å3": {"La": 23.5, "Ge": 23.8, "Se": 34.0}}, "structure": {"cell": {"a": 4.339, "c": 23.641}, "sites": [["La", "6c", 0, 0, 0.4123], ["Ge", "6c", 0, 0, 0.1725], ["Se", "3a", 0, 0, 0]], "relaxed_in": "r²SCAN+rVV10", "starting_structure": "a calculated one from the Alexandria database"}, "ground_state": {"method": "r²SCAN+rVV10", "program": "our DFT code", "energy_above_hull_meV_per_atom": 7, "magnetic_order": "none"}, "run_times": {"this_property": ["Our DFT code, r²SCAN+rVV10 single point with Bader charges (5 atoms, 864 k-points): 22 s on 4 vCPUs (AMD EPYC)."]}}